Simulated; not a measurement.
{"property": "adsorption energy", "adsorbate": "MoCl5", "adsorbate_name": "molybdenum pentachloride", "adsorbate_formula": "Cl5Mo", "surface": "bare θ-TaN(0001), ending in Ta", "series": ["Adsorption of compounds of Mo on bare θ-TaN(0001), ending in Ta, changing the ligands", "Adsorption of the compounds MCl5 on bare θ-TaN(0001), ending in Ta, changing the central atom M"], "definition": "The energy of the slab with one adsorbate, less those of the relaxed clean slab and the free adsorbate, so that a negative one means binding. It has no zero-point, thermal or spin–orbit term.", "method": "Plane-wave PAW DFT in our DFT code, with a dipole correction and Gaussian smearing of 0.2 eV, extrapolated to none. r²SCAN+rVV10 relaxed the slabs at a cutoff of 570 eV with a shifted 2×2 mesh, and their energies are single points with a shifted 3×3 mesh. rev-vdW-DF2 and vdW-DF2 each relaxed the lowest structure and its references again, with no search of its own (so a looser form may be lower in it) and with the slab scaled to its own lattice, at 510 eV (570 for vdW-DF2). VASP 6.6.1 repeated the main single points at 600 eV, from two starts of the spins and with a free moment. Its slabs had real-space projectors, and each of their starts began with a rough run in RPBE. In at least one of VASP's single points the second start didn't finish, so the first was taken. The free adsorbate is in a box, at Γ with 0.01 eV of smearing. Our DFT code's cutoffs are the middle of a smooth edge, and its single points have its search for lower electronic states. Its runs with the adsorbate are spin-polarised, with a free moment.", "slab": "The slab was cut from the bulk crystal, with 7 atomic layers, and Ta outermost on both sides. The lowest 3 are held at the bulk's places. Its cell has 48 Ta and 36 N, and one adsorbate on one side, which is 1.12 per nm².", "search": "The learned potential PET-MAD with D3 and another learned potential proposed poses from 208 starts and 48 further moves. DFT took a few steps in 12 trials, and went on to relax 7. The search was for the whole molecule, and didn't look for its reactions, whose products may lie much lower. DFT also started from the structure that was found for WCl5 on the same slab, with its metal replaced. Starts were put in contact, so a barrier may lie between the gas and a structure here.", "known_errors": "Against 5 measured energies of small molecules on RuO₂, IrO₂ and TiN, r²SCAN+rVV10 failed our check. It missed them by 0.47 eV on average (41% of their mean), mostly binding too strongly. The other methods' errors in the energies were 31% in rev-vdW-DF2, 17% in vdW-DF2 and 36% in RPBE. None of those adsorbates had Cl or Mo. Against the RPA on its own structures, on Cu, Ru, Mo and TiN, r²SCAN+rVV10 bound molecules more strongly by 0.42 eV on average (44%, in 38 cases), and atoms and radicals by 0.45 eV (12%, in 17). rev-vdW-DF2 did so by 21% and 13%. In 70 random cases, two searches that were at least as thorough as this one differed by over 0.05 eV in five (by up to 1.2 eV, or about 50%), and in a sixth only one of them found a minimum with the molecule whole. So a lower structure is missed in a few per cent or more. In 25 cases, 1.3 to 2 times the area moved the energy by 0.02 eV on average (1%), and 0.19 at most. On ten metallic faces two more held layers moved CO's and O's energies by 0.06 eV on average (2%), and by 0.13 at most.", "notes": ["θ-TaN has the structure of WC, and isn't the usual hexagonal phase, ε. Barrier films are mostly cubic or amorphous.", "The energies here count from a higher, metastable form."], "doubts": ["Some of these results are doubtful; see the notes after them."], "adsorption_energy_eV": {"r²SCAN+rVV10": -7.57, "rev-vdW-DF2": null, "vdW-DF2": -5.47, "r²SCAN+rVV10 in VASP": -7.55}, "why_null": {"rev-vdW-DF2": "It didn't keep this form in that functional. It is split into Cl4Mo (bonded to the surface's Ta) and Cl (bonded to the surface's Ta). Within the adsorbate 1 Mo–Cl bond opened."}, "agreement": "The 2 functionals agree on the sign. They span 2.10 eV, or 28% of r²SCAN+rVV10's value.", "lower_product_from_another_start": {"about": "So in r²SCAN+rVV10 the whole adsorbate is at best metastable. The barrier to this wasn't calculated and may be high, and other products may lie lower.", "binding": "It is split into Cl2Mo (bonded to the surface's Ta) and 3 × Cl (bonded to the surface's Ta). Within the adsorbate 3 Mo–Cl bonds opened.", "energy_from_the_same_zero_eV": {"r²SCAN+rVV10": -10.74, "rev-vdW-DF2": -9.82, "vdW-DF2": -8.07}}, "log10_of_the_desorption_rate_per_s": {"about": "Only an estimate, which takes the binding energy for the barrier. Its prefactor of 1e16 per second is assumed, and could be off by two or three powers of ten. Each 0.1 eV of error in the energy is about another, and r²SCAN+rVV10 mostly binds too strongly, so the true rate is probably higher, and may lie outside the range. A reaction may come first.", "150 °C": {"r²SCAN+rVV10": -74, "range_over_the_functionals": [-74, -49]}, "300 °C": {"r²SCAN+rVV10": -51, "range_over_the_functionals": [-51, -32]}}, "in_r²SCAN+rVV10": {"geometry": {"about": "A bond here is a distance within 0.4 Å of the sum of two covalent radii, or 0.3 Å with H.", "binding": "Its Mo is bonded to 3 Ta of the surface; 2 of its Cl are each bonded to 1 Ta of the surface; 2 of its Cl are each bonded to 3 Ta of the surface.", "bonds_to_the_surface": {"adsorbate Mo (which had bonds to 5 Cl) to surface Ta (which had 3 N among its neighbours)": {"ang": [2.64, 2.96, 3.01], "bond_index_ICOBI": [0.75, 0.41, 0.36]}, "adsorbate Cl (which had bonds to 1 Mo) to surface Ta (which had 3 N among its neighbours)": {"ang": [2.49, 2.5, 2.52, 2.52, 2.67, 2.67, 2.7, 2.76], "bond_index_ICOBI": [0.52, 0.5, 0.42, 0.41, 0.3, 0.3, 0.24, 0.21]}}, "height_of_its_lowest_Cl_over_the_outermost_Ta_ang": 2.0, "its_most_changed_bonds_free_and_adsorbed_ang": {"Mo–Cl": [[2.235, 2.608], [2.306, 2.641], [2.222, 2.37], [2.235, 2.383]]}, "largest_move_in_the_slab_but_for_H_ang": {"Ta": 0.11}, "shortest_distance_to_its_periodic_images_ang": 5.58}, "parts_of_the_energy_eV": {"straining_the_slab": 0.29, "straining_the_adsorbate": 2.53, "between_its_periodic_images_without_the_slab": -0.02, "joining_the_two_in_those_shapes": -10.37}, "rVV10's_term_within_the_whole_eV": -0.88, "bader_charges_e": {"net_on_the_adsorbate's_atoms": -2.14, "at_its_closest_bonds_before_and_after": {"adsorbate Mo (which had bonds to 5 Cl)": [2.08, 1.02], "adsorbate Cl (which had bonds to 1 Mo)": [-0.46, -0.6], "surface Ta (which had 3 N among its neighbours)": [0.79, 1.21]}}, "dipole_of_the_free_adsorbate_debye": 0.6, "work_function_clean_and_covered_eV": [5.23, 5.72], "d_band_centre_of_the_clean_site_from_the_fermi_level_eV": {"Ta": 1.42}, "moments_muB": {"free_adsorbate": 1.0, "clean_slab": 0.0, "slab_with_the_adsorbate": 0.95, "of_which_on_the_adsorbate_by_hirshfeld": -1.4, "largest_on_an_atom_of_the_slab": {"Ta": 0.14}}, "vibrations": {"about": "Harmonic and unscaled. The slab is fixed but for atoms bonded to the adsorbate (unless 6.5 or more times as heavy as their partner), so some modes are partly the slab's. The zero-point change is with all of it fixed. The adsorbed list has only modes with over 12% of their kinetic energy on the adsorbate. Modes against the surface are rough, and those under 100 cm⁻¹ aren't listed.", "free_per_cm": [442, 415, 394, 383, 321, 184, 177, 175, 147, 123], "adsorbed_per_cm": [340, 311, 302, 276, 267, 235, 231, 217, 197, 196, 172, 171, 159, 157, 155, 152, 149, 148, 146, 142, 140, 116, 113, 106, 103, 101], "change_of_zero_point_energy_on_adsorption_eV": 0.02}, "structure": {"about": "In Å, from the slab's nearest atom, with z along the outward normal.", "cell_ang": [[10.15, 0.0, 0.0], [-5.075, 8.79, 0.0], [0.0, 0.0, 30.0]], "adsorbate": ["Mo -1.35 -1.51 2.22", "Cl -3.39 -3.11 1.94", "Cl -3.37 0.17 1.92", "Cl 0.20 0.29 2.46", "Cl -1.96 -1.51 4.52", "Cl 0.26 -3.25 2.45"], "nearest_atoms_of_the_slab": ["Ta 0.00 0.00 0.00", "Ta 0.00 -2.88 -0.02", "Ta -2.64 -4.41 -0.08", "Ta -2.63 1.53 -0.08", "Ta -2.59 -1.44 -0.11", "Ta -5.13 0.05 -0.08", "Ta -5.14 -2.94 -0.07", "Ta 2.50 -4.39 -0.11", "Ta -0.07 -5.82 -0.13", "Ta 2.50 1.51 -0.12", "Ta -0.07 2.92 -0.13", "N -1.74 0.01 -1.53", "N -4.29 -4.39 -1.56", "N -4.29 1.51 -1.56", "N -1.74 -2.90 -1.53", "Ta 2.57 -1.45 -0.11"]}}, "as_the_other_functionals_relaxed_it": {"vdW-DF2": {"lattice_longer_by_percent": 2.7, "bond_from_its_Mo_to_Ta_ang": 2.69}}, "orbital_levels_from_the_vacuum_eV": {"about": "An empty level within 1.2 eV of the vacuum is left out.", "r²SCAN+rVV10": {"free_adsorbate": {"highest_filled": -6.44, "lowest_empty": -5.95}}}, "notes_on_the_results": {"doubts": ["In VASP, the slab with the adsorbate may be in another magnetic state, with a net 0.1 μB against our DFT code's 0.9."]}, "runs_below": "They are those on the slab with its adsorbate, and any that ran out of memory. The references' had like inputs, and are left out with their warnings. The first steps were stopped after six on purpose, which our DFT code can call a failure.", "run_times": ["relaxations with a learned potential, and not DFT (90 atoms): 46 s on one shared H100.", "search for poses with the learned potential PET-MAD-S 1.6.0 and D3 (90 atoms): 566 s on 16 vCPUs (Intel Xeon).", "run in our DFT code that needed more memory, 15 runs: 180 to 5,348 s each on 8 vCPUs (AMD EPYC, Intel Xeon).", "r²SCAN+rVV10 first steps from several poses in our DFT code, 3 runs (90 atoms): 1,358 to 4,479 s each on 16 vCPUs (AMD EPYC, Intel Xeon).", "r²SCAN+rVV10 first steps from several poses in our DFT code (90 atoms): 1,982 s on 8 vCPUs (Intel Xeon).", "r²SCAN+rVV10 relaxation in our DFT code, 7 runs (90 atoms): 419 to 4,782 s each on 16 vCPUs (AMD EPYC, Intel Xeon).", "r²SCAN+rVV10 relaxation in our DFT code, 2 runs (90 atoms): 6,020 to 6,190 s each on 8 vCPUs (Intel Xeon).", "r²SCAN+rVV10 forces at displaced structures, for vibrations, in our DFT code (90 atoms): 14,820 s on 16 vCPUs (AMD EPYC).", "run in our DFT code that needed more memory, 2 runs: 1,798 to 4,984 s each on 16 vCPUs (AMD EPYC, Intel Xeon).", "r²SCAN+rVV10 single point in our DFT code (90 atoms): 2,434 s on 32 vCPUs (AMD EPYC).", "r²SCAN+rVV10 single point in our DFT code (90 atoms): 2,596 s on 16 vCPUs (AMD EPYC).", "rev-vdW-DF2 relaxation in our DFT code (90 atoms): 1,365 s on 8 vCPUs (AMD EPYC).", "rev-vdW-DF2 single point in our DFT code, 2 runs (90 atoms): 114 to 264 s each on 8 vCPUs (AMD EPYC, Intel Xeon).", "vdW-DF2 relaxation in our DFT code, 2 runs (90 atoms): 384 to 510 s each on 16 vCPUs (AMD EPYC, Intel Xeon).", "vdW-DF2 single point in our DFT code (90 atoms): 470 s on 16 vCPUs (AMD EPYC).", "rev-vdW-DF2 relaxation in our DFT code (90 atoms): 619 s on 16 vCPUs (Intel Xeon).", "vdW-DF2 single point in our DFT code (90 atoms): 337 s on 8 vCPUs (Intel Xeon)."]}